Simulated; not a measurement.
{"formula": "AgNi2VS4", "space_group": "P-42m", "property": "band gap", "method": {"name": "HSE06, without phonons or spin–orbit coupling", "program": "dft", "known_error": "In our tests on 44 magnetic insulators of 3d metals, HSE06 missed the measured gap, mostly an edge of absorption, by 0.7 eV on average, and was usually too wide."}, "notes": ["Whether the gap is direct is judged in the zone of the magnetic cell, which is twice as large as the crystal's primitive cell and folds its bands.", "HSE06 can open a false gap in a magnetic chalcogenide, pnictide or intermetallic compound of V, Cr, Fe, Co or Ni that is really a metal, or make a real gap far too wide: in one of our tests three times the measured one.", "The remaining notes are on the crystal's structure and ground state.", "Without a U, r²SCAN can turn an insulating sulfide or selenide with moments into a metal, as r²SCAN did GaV₄S₈ in our tests, though most such metals had no gap in HSE06 either.", "r²SCAN can give a metal moments that are too large, or that the real one lacks, and can choose the wrong order."], "values": {"band_gap_eV": 1.45, "gap_type": "indirect", "least_direct_gap_eV": 1.6, "sizes_of_the_largest_moments_within_atomic_spheres_μB": {"Ni": 0.93, "V": 0.28}}, "structure": {"cell": {"a": 5.352, "c": 5.788}, "sites": [["Ag", "1a", 0, 0, 0], ["Ni", "2f", 0.5, 0, 0.5], ["V", "1c", 0, 0, 0.5], ["S", "4n", 0.2476, 0.2476, 0.2986]], "relaxed_in": "r²SCAN", "starting_structure": "a calculated one from the Open Quantum Materials Database"}, "ground_state": {"method": "r²SCAN", "program": "dft", "energy_above_hull_meV_per_atom": 27, "band_gap_eV": 0.0, "magnetic_order": "antiferromagnetic"}, "notes_on_the_results": {"notes": ["The structure was relaxed as a metal's, since r²SCAN leaves it no gap."]}, "run_times": {"this_property": ["HSE06 single point with band energies, 2 runs (16 atoms, 75 k-points, spin-polarised): 3.1 min (bands at 6 k-points) and 3.2 min (bands at 5 k-points) on 16 vCPUs (AMD EPYC)."]}}